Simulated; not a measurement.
{"formula": "BiF3", "space_group": "Pnma", "property": "band gap under pressure", "method": {"name": "r²SCAN, from cells of slightly less and more volume with the shape and atoms relaxed, at 0 K", "program": "dft", "known_error": "In our tests of r²SCAN on nine mostly stiff crystals without moments, the gap's dE/d ln V was on average 1.0 eV from the measured one and its dE/dP 7 meV per GPa, though a soft crystal's error per GPa can be many times that."}, "notes": ["The slopes leave out spin–orbit coupling, which can change them.", "The remaining notes are on the crystal's structure and ground state.", "Without spin–orbit coupling, the gap in r²SCAN of a compound of Pb, Bi or Po can be far wider than the real one, as it is in PbTe and Bi₂Te₃.", "With spin–orbit coupling a gap in r²SCAN is usually too narrow, so it needn't be nearer the real one than the gap without."], "caution": "Some of these results are doubtful; see the notes after them.", "values": {"gap_slope_with_pressure_meV_per_GPa": null, "gap_slope_with_log_volume_eV": null, "least_direct_gap_slope_with_log_volume_eV": -5.72, "hydrostatic_bulk_modulus_GPa": 40.4}, "structure": {"cell": {"a": 6.554, "b": 7.05, "c": 4.814}, "sites": [["Bi", "4c", 0.1373, 0.25, 0.0358], ["F", "4c", 0.4633, 0.25, 0.8759], ["F", "8d", 0.1641, 0.5593, 0.8592]], "relaxed_in": "r²SCAN", "starting_structure": "a calculated one from the Materials Project"}, "ground_state": {"method": "r²SCAN", "program": "dft", "energy_above_hull_meV_per_atom": 0, "band_gap_eV": 5.32, "band_gap_with_spin_orbit_eV": 4.22, "magnetic_order": "none"}, "notes_on_the_results": {"notes": ["With 2% less and more volume (steps of 0.02 in ln V), and the shape and atoms relaxed, the pressure changes by +0.77 and −0.84 GPa, which is a bulk modulus of 40.4 GPa. Each 1% of volume changes a by −0.05%, b by −0.09% and c by 1.15%.", "The r²SCAN gap changes by +76 meV when squeezed and by −64 meV when stretched. Those make no single slope, as the bottom of the conduction bands moves to another k-point when squeezed. The squeezed side alone gives a dE/d ln V of −3.79 eV and the stretched side −3.19, and neither counts as a result.", "The least direct gap changes by +110 meV when squeezed and by −119 meV when stretched, so its dE/d ln V is −5.72 eV and its dE/dP is 141.7 meV per GPa."]}, "run_times": {"this_property": ["r²SCAN relaxation in a fixed cell, 8 runs (16 atoms, 200 k-points): from 12 s (4 steps) to 24 s (6 steps) on 16 vCPUs (AMD EPYC), summing to 2.1 min.", "r²SCAN single point with band energies, 3 runs (16 atoms, 48 k-points, bands at 45 k-points): 8 to 19 s each on 4 vCPUs, summing to 36 s.", "Together these used 36 vCPU-minutes."]}}